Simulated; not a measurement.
{"formula": "CaSiP2", "space_group": "I-42d", "property": "phonon spectrum", "method": {"name": "harmonic phonons by finite displacements in r²SCAN", "program": "Our DFT code for the forces and phonopy 4.13 for the interpolation, with our own scripts for the force constants and sums", "known_error": "In our tests of r²SCAN, 11 of 136 crystals with a measured structure had an imaginary mode, and in 7 crystals whose lowest mode was at 20i to 73i cm⁻¹, VASP's lay within 9 cm⁻¹ of it."}, "notes": ["The force constants are from frozen waves at 7 distinct wavevectors, on a superlattice that is at least 13 Å across.", "The LO–TO splitting is from Born charges and ε∞ found by perturbation theory in our DFT code with r²SCAN.", "The optical frequencies at Γ are without the shift of the longitudinal modes.", "The zone's boundary is listed only where a wave doubles the cell.", "The dispersion's lines are in the reciprocal axes of the conventional cell, and run from Γ up to the wave that doubles the primitive cell. A point with * is interpolated, which is least sure for the lowest branches, and can make a real mode imaginary. At ζ = 0 the longitudinal modes have their shift for that direction.", "A negative frequency is an imaginary one.", "Wavevectors q are in the reciprocal axes of the conventional cell.", "The remaining notes are on the crystal's structure and ground state.", "The gap in r²SCAN is typically 20 to 30% too narrow, by our tests."], "caution": "Some of these results are doubtful; see the notes after them.", "structure": {"cell": {"a": 6.594, "c": 7.969}, "sites": [["Ca", "4a", 0, 0, 0], ["Si", "4b", 0, 0, 0.5], ["P", "8d", 0.3278, 0.25, 0.125]], "relaxed_in": "r²SCAN", "starting_structure": "a calculated one from the Alexandria database"}, "values": {"has_imaginary_modes": true, "most_imaginary_frequency_cm-1": -69, "most_imaginary_at": "q = (0, 0, 1)", "highest_frequency_cm-1": 543, "optical_frequencies_at_gamma_cm-1": [72, 104, 130, 130, 155, 177, 177, 203, 203, 222, 263, 263, 302, 311, 398, 419, 451, 482, 482, 506, 506], "highest_longitudinal_frequency_at_gamma_cm-1": 543, "frequencies_at_zone_boundary_cm-1": {"q = (0, 0, 1)": [-69, -69, 24, 24, 147, 147, 148, 148, 181, 181, 208, 208, 242, 242, 282, 282, 361, 361, 453, 453, 498, 498, 508, 508], "q = (1/2, 0, 1/2)": [-48, 29, 89, 116, 125, 129, 151, 159, 174, 188, 190, 213, 216, 243, 259, 298, 343, 384, 427, 447, 495, 503, 508, 514], "q = (1/2, 1/2, 0)": [37, 37, 64, 64, 136, 136, 148, 148, 178, 178, 206, 206, 238, 238, 283, 283, 361, 361, 438, 438, 500, 500, 509, 509]}, "dispersion_cm-1": {"(ζ, 0, 0)": {"ζ = 0": [0, 0, 0, 72, 104, 130, 132, 155, 177, 178, 203, 218, 222, 263, 276, 302, 311, 398, 419, 451, 482, 486, 506, 543], "ζ = 1/4*": [-37, 39, 81, 94, 99, 135, 145, 148, 174, 175, 190, 209, 227, 261, 267, 304, 322, 393, 421, 447, 489, 490, 506, 539], "ζ = 1/2": [-47, 52, 54, 90, 125, 148, 155, 167, 169, 188, 188, 194, 221, 257, 258, 299, 345, 380, 429, 446, 495, 498, 504, 528], "ζ = 3/4*": [-49, -29, -16, 36, 137, 139, 151, 158, 189, 190, 197, 204, 244, 250, 257, 287, 359, 366, 444, 450, 499, 501, 503, 515], "ζ = 1": [-69, -69, 24, 24, 147, 147, 148, 148, 181, 181, 208, 208, 242, 242, 282, 282, 361, 361, 453, 453, 498, 498, 508, 508]}, "(ζ, ζ, 0)": {"ζ = 0": [0, 0, 0, 72, 104, 130, 132, 155, 177, 178, 203, 218, 222, 263, 276, 302, 311, 398, 419, 451, 482, 486, 506, 543], "ζ = 1/8*": [28, 38, 38, 92, 93, 135, 141, 147, 174, 179, 202, 205, 228, 256, 278, 303, 316, 396, 419, 450, 485, 489, 506, 540], "ζ = 1/4*": [30, 67, 68, 76, 120, 135, 145, 157, 158, 185, 185, 207, 229, 243, 281, 303, 329, 388, 423, 447, 492, 493, 505, 531], "ζ = 3/8*": [30, 48, 75, 79, 116, 137, 151, 155, 170, 190, 192, 204, 231, 238, 280, 295, 344, 376, 430, 444, 497, 498, 505, 519], "ζ = 1/2": [37, 37, 64, 64, 136, 136, 148, 148, 178, 178, 206, 206, 238, 238, 283, 283, 361, 361, 438, 438, 500, 500, 509, 509]}, "(0, 0, ζ)": {"ζ = 0": [0, 0, 0, 104, 126, 130, 130, 155, 177, 177, 203, 203, 249, 263, 263, 302, 311, 398, 419, 466, 482, 482, 506, 506], "ζ = 1/4*": [35, 35, 46, 85, 120, 120, 123, 168, 178, 178, 203, 203, 246, 265, 265, 295, 316, 395, 423, 465, 485, 485, 505, 505], "ζ = 1/2": [47, 47, 50, 71, 105, 105, 125, 177, 177, 186, 205, 205, 242, 271, 271, 277, 329, 387, 433, 463, 493, 493, 503, 503], "ζ = 3/4*": [-47, -47, 12, 56, 123, 123, 153, 166, 166, 193, 207, 207, 239, 256, 279, 279, 344, 375, 443, 459, 499, 499, 503, 503], "ζ = 1": [-69, -69, 24, 24, 147, 147, 148, 148, 181, 181, 208, 208, 242, 242, 282, 282, 361, 361, 453, 453, 498, 498, 508, 508]}}, "density_of_states": {"bin_width_cm-1": 40, "percent_of_modes": [4, 5, 5, 14, 13, 9, 9, 4, 4, 4, 4, 4, 16, 1], "percent_imaginary": 4.3}, "mean_frequency_cm-1": null, "zero_point_energy_meV_per_atom": null, "vibrational_entropy_J_per_K_mol_atoms": null, "isochoric_heat_capacity_J_per_K_mol_atoms": null}, "ground_state": {"method": "r²SCAN", "program": "our DFT code", "energy_above_hull_meV_per_atom": 27, "magnetic_order": "none"}, "notes_on_the_results": {"notes": ["There are imaginary modes at 4 of the 7 wavevectors that were calculated. The lowest calculated mode is 69i cm⁻¹ at the zone-boundary point q = (0, 0, 1). It has 66% of its kinetic energy on P and 31% on Ca. P moves furthest. So the crystal would distort at 0 K, unless zero-point motion prevents it. Heat can make such a structure stable, which harmonic phonons can't show.", "The sums over the modes don't count as values, since they need every mode to be real. With every imaginary mode, which is 4.3% of all, taken as a real one of the same size, the sums over the zone give a mean frequency of 258 cm⁻¹, a zero-point energy of 48.0 meV per atom, and at 298 K an entropy of 27.9 and a heat capacity of 21.3 J/(K·mol of atoms). The lowest gap in the spectrum runs from 304 to 311 cm⁻¹.", "The remaining notes are on the crystal's structure and ground state.", "Another structure of this formula, one from the Materials Project in space group P4_12_12, lies 13 meV per atom below the crystal."]}, "run_times": {"this_property": ["Our DFT code, r²SCAN single point, 9 runs (8 atoms, 128 k-points): 9 to 31 s each on 4 vCPUs, summing to 2.3 min.", "Our DFT code, r²SCAN single point, 36 runs: from 7 s (16 atoms, 64 k-points) to 24 s (32 atoms, 32 k-points) on 16 vCPUs, summing to 6.9 min.", "Our DFT code, r²SCAN DFPT permittivity and Born charges with their ground state (8 atoms, 5×5×5 k-mesh, further k-points of its own for the field's response): 12 s on 16 vCPUs (Intel Xeon).", "phonopy, phonon spectrum and thermal properties from given force constants (8 atoms): 2 s on 4 vCPUs (AMD EPYC).", "phonopy, phonon density of states from given force constants (8 atoms): 2 s on 4 vCPUs (AMD EPYC).", "phonopy, phonon dispersion from given force constants (8 atoms): 2 s on 4 vCPUs (AMD EPYC).", "Together these used 2.0 vCPU-hours."]}}